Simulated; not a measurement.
{"formula": "Bi3GaO6", "space_group": "Cmc2_1", "property": "refractive index and optical absorption", "method": {"name": "r²SCAN with spin–orbit coupling, by independent particles, with the shift that would give HSE06's gap without the coupling, and without excitons, local fields or phonons", "program": "dft", "known_error": "In our tests it missed 15 measured gaps of compounds of Tl, Pb or Bi by 0.4 eV on average, mostly too low, and eight refractive indices were 4% too high."}, "notes": ["Each transition is smeared by 0.1 eV, which limits how well an onset is placed.", "The remaining notes are on the crystal's structure and ground state.", "With spin–orbit coupling a gap in r²SCAN is usually too narrow, so it needn't be nearer the real one than the gap without."], "structure": {"cell": {"a": 9.516, "b": 11.87, "c": 5.447}, "sites": [["Bi", "4a", 0, 0.1005, 0], ["Bi", "8b", 0.1917, 0.3828, -0.0135], ["Ga", "4a", 0, 0.3047, 0.5409], ["O", "4a", 0, 0.276, 0.2131], ["O", "4a", 0, 0.4395, 0.7151], ["O", "8b", 0.1494, 0.0334, 0.2598], ["O", "8b", 0.1634, 0.2492, 0.6943]], "relaxed_in": "r²SCAN", "starting_structure": "a calculated one from the Alexandria database"}, "values": {"refractive_index_at_long_wavelengths": 2.39, "electronic_permittivity": 5.71, "refractive_index_at_589_nm": 2.53, "refractive_index_at_589_nm_by_polarisation": {"along a": 2.57, "along b": 2.5, "along c": 2.53}, "birefringence_at_long_wavelengths": 0.058, "birefringence_at_589_nm": 0.064, "abbe_number": 12, "onset_of_direct_absorption_at_1_per_μm_eV": 3.25, "onset_above_band_gap_eV": 0.19, "onset_of_direct_absorption_at_10_per_μm_eV": 3.45, "direct_absorption_at_589_nm_per_μm": 0, "efficiency_of_an_ideal_solar_cell_0.5_μm_thick_by_direct_absorption_percent": 2.4}, "ground_state": {"method": "r²SCAN", "program": "dft", "energy_above_hull_meV_per_atom": 58, "magnetic_order": "none"}, "notes_on_the_results": {"notes": ["Every transition is moved up by 0.70 eV, which without the coupling would make the least direct gap 3.87 eV, as in HSE06. The coupling narrows r²SCAN's least direct gap by 0.65 eV, to 2.52 eV, which the shift makes 3.22 eV. It narrows r²SCAN's band gap by 0.63 eV, and the same change turns the 3.69 eV in HSE06 into 3.06 eV.", "The polarisations' onsets lie close together: their spread, from where one reaches 1 per μm to where all do, is 0.04 eV.", "Up to 10 eV, the mean ε₂, smoothed, has peaks of 5.5 at 4.1 eV, 7.1 at 5.1 eV and 6.6 at 6.2 eV.", "Sunlight (AM1.5G) offers 1.6 mA/cm² above the band gap of 3.06 eV, of which a film 500 nm thick on a mirror, with no reflection at its front, absorbs 1.0 by direct transitions. With only the radiative loss of a perfect absorber with that gap, a film's efficiency would be 2.4%.", "Without the coupling, by the same functional and shift, absorption would reach 1 per μm at 3.87 eV, which is 0.18 eV above its band gap of 3.69 eV; the index at 589 nm would be 2.42; the Abbe number would be 17.1; a film's efficiency would be 0.1%.", "The remaining notes are on the crystal's structure and ground state.", "Without spin–orbit coupling, a wide gap in r²SCAN of an oxide of Bi is typically within about 10% of the measured edge of absorption."]}, "run_times": {"this_property": ["r²SCAN single point (20 atoms, 32 k-points): 12 s on 4 vCPUs (AMD EPYC 9R45).", "HSE06 single point with band energies (20 atoms, 16 k-points, bands at 3 k-points): 26 s on 16 vCPUs (AMD EPYC).", "r²SCAN+SOC single point with band energies (20 atoms, 32 k-points, with a search for the band edges over many further k-points): 45 s on 16 vCPUs (AMD EPYC).", "r²SCAN+SOC single point with independent-particle optics (20 atoms, 54 k-points, 1,458-point k-mesh for the optics, 128 empty bands): 21 min on 32 vCPUs (AMD EPYC).", "r²SCAN single point with independent-particle optics (20 atoms, 54 k-points, 1,458-point k-mesh for the optics, 64 empty bands): 4.6 min on 16 vCPUs (AMD EPYC).", "r²SCAN single point with independent-particle optics (20 atoms, 54 k-points, 64 empty bands): 8.2 min on 4 vCPUs (AMD EPYC).", "Together these used 13 vCPU-hours."]}}